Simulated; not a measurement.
{"formula": "CsNaWS4", "space_group": "P2_1/m", "property": "Bader charges", "method": {"name": "r²SCAN+rVV10, with Bader's analysis of the density", "program": "our DFT code", "known_error": "In our tests on over 100 crystals, our DFT code's and VASP's mean charges of an element differed by 0.01 e in the median, and by about 0.3 e at most, in perchlorates, where our DFT code's match a calculation with all the electrons."}, "notes": ["A Bader charge is not an oxidation state: in a salt it's usually smaller, and in an alloy it also counts how the atoms share the space.", "Our own script averages the atoms' charges, and gives any maximum of the density on a bond between two like atoms of a non-metal or metalloid to those atoms.", "The values leave out spin–orbit coupling.", "The remaining notes are on the crystal's structure and ground state.", "The gap in r²SCAN+rVV10 is typically 20 to 30% too narrow, by our tests."], "structure": {"cell": {"a": 6.347, "b": 6.993, "c": 9.66, "beta": 110.32}, "sites": [["Cs", "2e", 0.1983, 0.25, 0.4181], ["Na", "2e", 0.2833, 0.25, 0.966], ["W", "2e", 0.6895, 0.25, 0.817], ["S", "2e", 0.8936, 0.25, 0.6736], ["S", "2e", 0.8978, 0.25, 0.05], ["S", "4f", 0.5304, 0.4981, 0.2283]], "relaxed_in": "r²SCAN+rVV10", "starting_structure": "a calculated one from the Alexandria database"}, "values": {"mean_charges_e": {"Cs": 0.84, "Na": 0.88, "W": 1.81, "S": -0.88}, "mean_basin_volumes_Å3": {"Cs": 38.1, "Na": 9.9, "W": 14.8, "S": 34.6}}, "ground_state": {"method": "r²SCAN+rVV10", "program": "our DFT code", "energy_above_hull_meV_per_atom": 4, "magnetic_order": "none"}, "run_times": {"this_property": ["Our DFT code, r²SCAN+rVV10 single point with Bader charges (14 atoms, 96 k-points): 26 s on 16 vCPUs (Intel Xeon)."]}}